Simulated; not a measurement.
{"formula": "Ag2CdSiTeSe3", "space_group": "Cm", "property": "piezoelectric response", "method": {"name": "r²SCAN+rVV10, from the Berry phases and stresses of strained cells, the Born charges and the vibrations at Γ, at 0 K, with the response to a field in r²SCAN", "program": "dft", "known_error": "In our tests of r²SCAN on three crystals like wurtzite, d₃₃ was 2 to 20% from the measured one, and a soft crystal's coefficients, or those whose electrons' and atoms' parts largely cancel, can be much further off."}, "notes": ["The coefficients are the independent ones of one domain, in Voigt's notation, with x along a and y in the plane of a and b. e is for a held strain, and d for a free crystal.", "The values leave out spin–orbit coupling.", "The remaining notes are on the crystal's structure and ground state.", "r²SCAN+rVV10 puts Cu's and Ag's filled d levels too high, so such a compound's gap is typically 0.6 to 1.1 eV too narrow, and can close."], "structure": {"cell": {"a": 8.453, "b": 8.272, "c": 7.328, "beta": 124.04}, "sites": [["Ag", "4b", 0, 0.2284, 0], ["Cd", "2a", 0.4725, 0, 0.4823], ["Si", "2a", 0.965, 0, 0.4795], ["Te", "2a", 0.3234, 0, 0.7419], ["Se", "2a", 0.8543, 0, 0.7006], ["Se", "4b", 0.3675, 0.2787, 0.2518]], "relaxed_in": "r²SCAN+rVV10", "starting_structure": "a calculated one from the Open Quantum Materials Database"}, "values": {"largest_longitudinal_e_C_per_m2": 0.26, "largest_longitudinal_d_pC_per_N": 8.2, "largest_shear_d_pC_per_N": 14.1, "size_of_hydrostatic_d_pC_per_N": 0.7, "largest_longitudinal_g_mV_m_per_N": 86.6, "largest_thickness_coupling_k2_percent": 0.9, "largest_shear_thickness_coupling_k2_percent": 3.0, "largest_clamped_film_e31f_C_per_m2": 0.34, "largest_harvesting_figure_GPa": 1.2, "e_C_per_m2": {"e11": 0.03, "e12": 0.14, "e13": 0.08, "e15": 0.21, "e24": -0.21, "e26": -0.01, "e31": 0.19, "e32": -0.19, "e33": 0.02, "e35": -0.03}, "d_pC_per_N": {"d11": -0.4, "d12": 2.1, "d13": -1.0, "d15": 14.1, "d24": -12.1, "d26": -0.9, "d31": 4.1, "d32": -5.3, "d33": 1.0, "d35": -1.8}, "elastic_constants_GPa": {"C11": 78.4, "C12": 32.8, "C13": 44.4, "C22": 68.2, "C23": 41.5, "C33": 61.3, "C44": 17.7, "C55": 14.9, "C66": 8.3, "C15": 3.0, "C25": 3.6, "C35": 4.7, "C46": 0.1}}, "ground_state": {"method": "r²SCAN+rVV10", "program": "dft", "energy_above_hull_meV_per_atom": 62, "magnetic_order": "none"}, "notes_on_the_results": {"notes": ["The longitudinal e is largest in size along (x, y, z) = (0.82, 0.00, 0.57), at +0.26 C/m². Of that, −0.64 comes from the electrons with the atoms held, and +0.90 from the atoms' shifts.", "A plate's most nearly longitudinal thickness vibration has a coupling k² of up to 0.9%, with the plate's normal along (x, y, z) = (0.81, 0.00, 0.58). Along it, the static permittivity with the cell held is 10.8, and the stiffness against stretching is 81 GPa. A shear thickness vibration's k² is up to 3.0%, with the normal along (x, y, z) = (−0.48, −0.48, 0.73). Its motion is along (x, y, z) = (0.76, −0.65, 0.02), with an e of 0.23 C/m² in size and a stiffness at zero field of 18.3 GPa. The static permittivity along that normal is 10.2.", "In a film that its substrate holds in the plane, the transverse coefficient e₃₁,f, which is the charge on its faces for a stretch in the plane, is up to 0.34 C/m² in size, with the film's normal along (x, y, z) = (−0.83, 0.00, 0.55). With that normal, e₃₁,f is −0.34 C/m² for a stretch along (x, y, z) = (0.00, 1.00, 0.00), against −0.32 for one across that. Of the −0.34, +0.62 comes from the electrons with the atoms held, and −0.96 from the atoms' shifts, to which the vibration at 128 cm⁻¹ (35% Ag, 33% Se and 24% Cd, by kinetic energy) gives −0.53. The harvesting figure e₃₁,f²/ε is up to 1.2 GPa, with the normal along (x, y, z) = (−0.83, 0.00, 0.56), where the film's relative permittivity is 10.5.", "In size, the largest longitudinal d is 8.2 pC/N, along (x, y, z) = (−0.79, 0.00, 0.61). The largest voltage coefficient g of a plate with electrodes on its faces, which is d over the free crystal's permittivity, both along its normal, is 86.6 mV m/N, along (x, y, z) = (−0.77, 0.00, 0.64). The largest shear coefficient of any cut is 14.1 pC/N in size, with the field along (x, y, z) = (−1.00, 0.00, 0.03), and the shear in a plane that contains the field. The hydrostatic coefficient, which is the polarisation that an equal pressure on all sides gives, is 0.7 pC/N in size."]}, "run_times": {"this_property": ["r²SCAN+rVV10 finite-difference Γ-point phonons with their ground state (8 atoms, 180 k-points): 3.7 min on 16 vCPUs (AMD EPYC).", "r²SCAN DFPT permittivity and Born charges with their ground state (8 atoms, 180 k-points, further k-points of its own for the field's response): 2.5 min on 16 vCPUs (AMD EPYC).", "r²SCAN+rVV10 single point with Berry-phase polarisation, 9 runs (8 atoms, 448 k-points): 59 s to 1.9 min each on 16 vCPUs (AMD EPYC), summing to 12 min.", "Together these used 4.9 vCPU-hours."]}}